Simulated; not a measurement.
{"material": "amorphous Zr₆₇Y₂₆Si₇ oxynitride with 36% N", "family": "amorphous high-κ oxides", "design": {"base": "Zr", "second": "Y", "second_percent": 26, "third": "Si", "third_percent": 7, "fourth": null, "fourth_percent": 0, "nitrogen": 36}, "nominal_atomic_percent": {"N": 22.07, "O": 39.24, "Si": 2.71, "Y": 10.06, "Zr": 25.92}, "method": "One cell of this glass, which learned potentials quenched from the melt and DFT then relaxed. One cell's values scatter about the glass's. Springs kept the hot anions from pairing. So fast a quench leaves more disorder than a real glass has, and the composition may really crystallise or unmix. VASP then calculated the cells in r²SCAN+rVV10 at one k-point, without spin. A cell counts as relaxed if no force is over 0.15 eV/Å. A learned potential proposes how the ions follow a strain or a field, and directions in which it slides are pinned. That can leave one cell's modulus a fifth too high. The moduli are Voigt's averages, an upper bound. Neighbours are counted within 1.32 times the cation's usual distance to its three nearest anions, and their means are over the cations. The mean bond length averages each kind of bond's median. The formation energy is from the elements' crystals and molecules, whose runs had their own cutoff and k-meshes, with no correction. The electrons' responses are plain r²SCAN's. The spectrum is of independent electrons on a finer mesh, with the empty bands raised by HSE06's shift. Tauc's line is fitted where α is 30,000 to 200,000 per cm, and no gap is given where it ends well below the cells' lowest transitions. The index is at 633 nm, from ε∞ in a finite field, with that spectrum's dispersion.", "check_against_measurements": {"summary": "Against measurements on dense films and bulk glasses of oxides and oxynitrides, this method's mean error, and its root-mean-square error in a change, were: density 1% low and 5% (45 cases); Young's modulus 18% low and 21% (29 cases); index 1% high and 3% (34 cases); dielectric constant κ 3% low and 37% (76 cases); Tauc gap 13% low and 23% (31 cases, and 1 with no value). Over amorphous materials of all sorts, they were 1% high and 2% for 50 bond lengths, and 1% high and 13% for 53 coordination numbers. No formation energy or thermal conductivity was compared.", "properties": {"density": {"bar": "met", "least_change_taken_as_resolved": "12%"}, "Young's modulus": {"bar": "missed, with an error in a change of 21% (23% among films), against a bar of 11% and 64% for predicting no change", "least_change_taken_as_resolved": "26%"}, "refractive index": {"bar": "missed, with an error in a change of 4.1% among films, against a bar of 3.5% and 19% for predicting no change", "least_change_taken_as_resolved": "7%"}, "dielectric constant κ": {"bar": "missed, with an error in a change of 37% (45% among films), against a bar of 15% and 90% for predicting no change", "least_change_taken_as_resolved": "57%"}, "Tauc gap": {"bar": "missed, with an error in a change of 23%, against a bar of 9% and 39% for predicting no change", "least_change_taken_as_resolved": "26%"}, "mean bond length": {"bar": "missed, with an error in a change of 2.7% among films, against a bar of 2% and 22% for predicting no change", "least_change_taken_as_resolved": "4%"}, "mean coordination number": {"bar": "missed, with an error in a change of 13% (15% among films), against a bar of 10% and 69% for predicting no change", "least_change_taken_as_resolved": "17%"}}}, "known_limit": "In the comparison with measurements, five of nine films with much La or Zr had a calculated κ of 1.6 to 1.8 times the measured one, though two of LaLuO₃ had a third too little. So a rise in κ that comes from adding either may not be real.", "atoms_in_the_cell": {"N": 22, "O": 40, "Si": 3, "Y": 10, "Zr": 26}, "density_g_per_cm3": 5.38, "youngs_modulus_gpa": 118.074, "mean_coordination": 5.923, "mean_bond_length_angstrom": 2.18, "formation_energy_ev_per_atom": -2.904, "static_dielectric_constant": 25.769, "refractive_index": 2.392, "tauc_gap_ev": 3.508, "bulk_modulus_gpa": 119.369, "shear_modulus_gpa": 44.218, "electronic_dielectric_constant": 5.391, "hse06_gap_between_levels_at_gamma_ev": 3.537, "failures": [], "structure_from_the_learned_potential": {"cubic_cell_side_angstrom": 11.024, "positions_angstrom": {"N": [[3.259, 6.022, 0.192], [9.575, 2.878, 10.313], [3.443, 8.205, 8.595], [1.325, 7.513, 2.966], [0.729, 10.254, 4.161], [1.176, 5.091, 5.218], [0.449, 2.398, 4.783], [10.112, 6.776, 7.626], [0.184, 3.73, 7.283], [3.55, 10.104, 3.412], [6.123, 8.93, 4.099], [3.773, 2.642, 0.813], [3.346, 10.205, 0.683], [3.931, 1.589, 4.042], [4.73, 3.079, 8.99], [2.766, 2.89, 6.138], [8.205, 5.38, 9.592], [4.543, 6.612, 5.242], [8.855, 6.243, 4.654], [1.563, 7.69, 5.969], [8.614, 0.179, 1.554], [6.581, 0.788, 4.804]], "O": [[1.704, 3.591, 9.894], [7.756, 10.207, 7.131], [1.635, 1.085, 2.44], [9.527, 10.508, 10.14], [8.516, 3.327, 4.45], [10.065, 7.176, 0.793], [2.938, 5.595, 7.811], [0.734, 6.072, 9.843], [1.856, 1.265, 8.46], [9.206, 0.676, 4.292], [10.294, 2.495, 2.143], [7.497, 8.224, 1.252], [3.301, 4.76, 3.371], [5.336, 0.82, 7.016], [0.79, 4.786, 1.854], [8.589, 8.203, 9.805], [6.586, 5.625, 0.601], [6.773, 0.542, 9.823], [4.588, 9.141, 6.57], [5.337, 5.839, 9.041], [6.606, 7.776, 7.93], [0.055, 10.022, 1.484], [7.013, 2.679, 0.459], [4.405, 7.379, 2.582], [1.654, 8.405, 0.233], [9.348, 8.669, 3.171], [5.727, 0.594, 1.708], [6.504, 6.304, 3.359], [10.216, 0.991, 7.82], [8.883, 5.018, 2.086], [2.908, 0.015, 6.238], [4.062, 0.359, 9.354], [5.754, 3.268, 5.989], [5.527, 8.598, 10.565], [0.812, 1.11, 10.742], [7.081, 5.492, 6.602], [5.95, 3.712, 3.334], [9.581, 8.805, 5.953], [7.64, 2.276, 7.158], [1.048, 9.727, 8.501]], "Si": [[6.441, 1.728, 6.191], [1.185, 3.488, 5.893], [5.358, 7.416, 3.962]], "Y": [[7.306, 1.775, 2.903], [6.679, 4.115, 8.22], [10.468, 4.25, 3.537], [9.58, 2.031, 6.034], [9.764, 9.919, 8.058], [8.003, 9.98, 4.872], [5.969, 10.015, 8.372], [4.79, 5.137, 1.773], [1.32, 2.857, 0.974], [5.561, 9.412, 1.749]], "Zr": [[4.77, 10.533, 4.974], [7.207, 4.781, 4.697], [5.172, 1.772, 10.544], [8.315, 4.217, 0.299], [1.981, 0.941, 4.637], [0.17, 2.437, 8.963], [8.405, 6.933, 2.621], [8.5, 1.119, 10.721], [6.813, 7.018, 10.146], [8.49, 7.067, 6.542], [9.307, 9.312, 0.758], [3.344, 4.683, 9.585], [9.845, 6.593, 9.64], [2.421, 9.198, 7.09], [2.047, 10.83, 10.02], [2.518, 6.458, 4.341], [3.731, 0.939, 2.087], [3.587, 1.755, 7.701], [3.537, 8.018, 10.57], [4.165, 3.448, 4.627], [0.952, 5.908, 7.199], [1.93, 9.446, 2.214], [1.111, 6.49, 0.874], [0.022, 8.444, 4.488], [4.734, 7.05, 7.346], [10.476, 0.582, 2.72]]}}, "structure_relaxed_by_dft": {"cubic_cell_side_angstrom": 10.984, "positions_angstrom": {"N": [[3.226, 5.985, 0.193], [9.505, 2.846, 10.194], [3.478, 8.154, 8.565], [1.338, 7.467, 2.909], [0.766, 10.23, 4.08], [1.125, 5.099, 5.192], [0.449, 2.404, 4.732], [10.01, 6.914, 7.576], [0.154, 3.741, 7.25], [3.547, 10.113, 3.433], [6.105, 8.896, 4.045], [3.803, 2.701, 0.823], [3.369, 10.234, 0.71], [3.957, 1.586, 4.079], [4.72, 3.002, 8.943], [2.733, 2.873, 6.136], [8.196, 5.374, 9.59], [4.571, 6.511, 5.182], [8.646, 6.479, 4.685], [1.591, 7.648, 5.938], [8.572, 0.172, 1.547], [6.624, 0.777, 4.819]], "O": [[1.696, 3.561, 9.823], [7.685, 9.582, 7.008], [1.664, 1.154, 2.439], [9.551, 10.496, 10.1], [8.497, 3.441, 4.525], [10.048, 7.155, 0.779], [2.924, 5.542, 7.749], [0.736, 6.085, 9.708], [1.825, 1.196, 8.446], [9.183, 0.721, 4.222], [10.171, 2.53, 2.091], [7.453, 8.197, 1.23], [3.255, 4.693, 3.359], [5.332, 0.736, 6.999], [0.74, 4.783, 1.794], [8.533, 8.212, 9.792], [6.561, 5.549, 0.61], [6.732, 0.463, 9.753], [4.557, 9.019, 6.512], [5.283, 5.712, 9.054], [6.469, 7.654, 8.066], [0.108, 10.028, 1.429], [6.999, 2.669, 0.406], [4.321, 7.39, 2.563], [1.686, 8.42, 0.208], [9.356, 8.7, 3.088], [5.747, 0.642, 1.731], [6.43, 6.272, 3.254], [10.177, 0.947, 7.732], [8.818, 5.019, 2.15], [2.909, 0.0, 6.232], [4.02, 0.29, 9.305], [5.742, 3.239, 6.048], [5.502, 8.599, 10.548], [0.806, 1.145, 10.742], [7.031, 5.55, 6.659], [5.94, 3.7, 3.378], [9.715, 8.937, 5.895], [7.626, 2.18, 7.202], [1.045, 9.613, 8.505]], "Si": [[6.423, 1.699, 6.209], [1.165, 3.497, 5.863], [5.329, 7.383, 3.901]], "Y": [[7.355, 1.828, 2.929], [6.71, 4.07, 8.229], [10.447, 4.24, 3.511], [9.542, 2.044, 5.988], [9.801, 9.835, 8.034], [8.045, 9.909, 4.734], [5.84, 9.842, 8.393], [4.77, 5.025, 1.757], [1.381, 2.889, 0.948], [5.559, 9.428, 1.726]], "Zr": [[4.802, 10.471, 4.977], [7.159, 4.9, 4.735], [5.149, 1.706, 10.482], [8.324, 4.195, 0.327], [1.991, 0.946, 4.628], [0.15, 2.412, 8.917], [8.35, 6.942, 2.611], [8.449, 1.096, 10.652], [6.786, 6.98, 10.155], [8.278, 7.332, 6.635], [9.29, 9.295, 0.759], [3.353, 4.641, 9.533], [9.805, 6.615, 9.583], [2.428, 9.148, 7.071], [1.993, 10.755, 10.039], [2.513, 6.417, 4.296], [3.768, 1.006, 2.1], [3.552, 1.689, 7.662], [3.544, 7.962, 10.543], [4.172, 3.457, 4.663], [0.88, 5.928, 7.196], [1.963, 9.438, 2.222], [1.101, 6.496, 0.872], [0.036, 8.426, 4.455], [4.668, 6.899, 7.317], [10.477, 0.623, 2.664]]}}, "run_times": ["melt and quench on the learned potential PET-MAD-S 1.6 (with VASP's single points, to correct its pressure), 6 runs (98 to 101 atoms): 3,430 to 10,689 s each on 4 vCPUs (AMD EPYC, Intel Xeon).", "r²SCAN+rVV10 relaxation in VASP, 6 runs (98 to 101 atoms): 411 to 805 s each on 16 vCPUs (AMD EPYC, Intel Xeon).", "r²SCAN response to a field in VASP, 4 runs (98 to 101 atoms): 1,677 to 2,400 s each on 16 vCPUs (AMD EPYC, Intel Xeon).", "r²SCAN+rVV10 force constants in VASP, 4 runs (98 to 101 atoms): 507 to 832 s each on 16 vCPUs (AMD EPYC, Intel Xeon).", "r²SCAN+rVV10 elastic constants in VASP, 6 runs (98 to 101 atoms): 673 to 1,143 s each on 16 vCPUs (AMD EPYC, Intel Xeon).", "HSE06 levels in VASP, 4 runs (98 to 101 atoms): 284 to 356 s each on 16 vCPUs (AMD EPYC).", "r²SCAN optical spectrum in VASP, 4 runs (98 to 101 atoms): 607 to 1,827 s each on 16 vCPUs (AMD EPYC, Intel Xeon)."]}